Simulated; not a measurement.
{"formula": "TiNb2O7", "space_group": "Cm", "property": "a calculation that gave no result", "of": {"calculation": "a switching path"}, "method": {"name": "a switching path, for the crystal as relaxed in r²SCAN", "program": "The DFT code for the ground state"}, "notes": ["The remaining notes are on the crystal's structure and ground state.", "The gap in r²SCAN is typically 20 to 30% too narrow, by our tests."], "structure": {"cell": {"a": 20.558, "b": 3.809, "c": 11.908, "beta": 120.61}, "sites": [["Ti", "2a", 0, 0, 0], ["Ti", "2a", 0.2161, 0, 0.728], ["Ti", "2a", 0.5937, 0, 0.725], ["Nb", "2a", 0.1106, 0, 0.3647], ["Nb", "2a", 0.1772, 0, 0.9891], ["Nb", "2a", 0.2931, 0, 0.3643], ["Nb", "2a", 0.3684, 0, 0.9897], ["Nb", "2a", 0.4126, 0, 0.7351], ["Nb", "2a", 0.4772, 0, 0.3646], ["O", "2a", 0.0013, 0, 0.3614], ["O", "2a", 0.0431, 0, 0.1683], ["O", "2a", 0.0839, 0, 0.9817], ["O", "2a", 0.1198, 0, 0.7646], ["O", "2a", 0.1669, 0, 0.5494], ["O", "2a", 0.193, 0, 0.3443], ["O", "2a", 0.2432, 0, 0.163], ["O", "2a", 0.2675, 0, 0.9433], ["O", "2a", 0.3165, 0, 0.7797], ["O", "2a", 0.3437, 0, 0.5578], ["O", "2a", 0.3922, 0, 0.3744], ["O", "2a", 0.4184, 0, 0.17], ["O", "2a", 0.4667, 0, 0.9569], ["O", "2a", 0.5035, 0, 0.7405], ["O", "2a", 0.5424, 0, 0.5525], ["O", "2a", 0.5832, 0, 0.3574], ["O", "2a", 0.6654, 0, 0.9398], ["O", "2a", 0.6946, 0, 0.7358], ["O", "2a", 0.7924, 0, 0.356], ["O", "2a", 0.8907, 0, 0.9834], ["O", "2a", 0.9214, 0, 0.7829]], "relaxed_in": "r²SCAN", "starting_structure": "a calculated one from the Materials Project"}, "ground_state": {"method": "r²SCAN", "program": "dft", "energy_above_hull_meV_per_atom": 9, "magnetic_order": "none"}, "notes_on_the_results": {"notes": ["The polarisation would be the change from a reference, a non-polar structure halfway to the reversed crystal, and each one that DFT was given couldn't be relaxed, or changed too far as it relaxed. The search found only far references, which take a large shear, or a shift of over 1.2 Å for some atom or 0.56 Å as a root mean square. A real crystal may well not switch by so long a route."]}, "run_times": {"this_calculation": ["The learned potential PET-OMat, screening of polarisation-switching paths (30 atoms, 2 paths): 45 s on 4 vCPUs (AMD EPYC).", "r²SCAN relaxation, 5 runs (30 atoms): from 6 s (30 k-points, 2 steps) to 88 s (30 k-points, 27 steps) on 16 vCPUs, summing to 3.2 min.", "r²SCAN single point, 2 runs (30 atoms): 12 s (112 k-points) and 40 s (96 k-points) on 16 vCPUs.", "Together these used 69 vCPU-minutes."]}}